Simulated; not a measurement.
{"formula": "SrCa2Ag2Al7", "space_group": "R-3m", "property": "surface energy and work function", "of": {"face": "(0 0 0 1)", "terminations": ["Al, with Ca at 0.62 Å beneath it as cut", "Ca, with 3 Al at 1.64 Å beneath it as cut"]}, "method": {"name": "r²SCAN on a slab", "program": "dft", "known_error": "In our r²SCAN tests, work functions were 0.2 eV too low on average and up to 0.7 (37 faces of 16 crystals), and five elements' mean surface energies within 21% of measurement; compounds' are untested."}, "notes": ["The surface stress is rough: in our test on one face of a metal, it went from 0.8 to 1.9 N/m with the mesh and the thickness.", "The cut breaks 32.5 Ca–Al (3.30 to 3.32 Å), 10.8 Al–Al (2.81 Å) and 10.8 Ca–Ca (3.49 Å) bonds per nm², for the two new faces together.", "The slab's two sides differ, so its energy and stress are their means, and any pair of numbers is in the order of the terminations.", "The slab is bare and stoichiometric. A learned potential (PET-OMat) chose its cut and starting positions, from which r²SCAN relaxed it, with its middle held. A reconstruction may have been missed, and no other thickness was tried."], "structure": {"cell": {"a": 5.657, "c": 26.843}, "sites": [["Sr", "3a", 0, 0, 0], ["Ca", "6c", 0, 0, 0.1435], ["Ag", "6c", 0, 0, 0.3358], ["Al", "3b", 0, 0, 0.5], ["Al", "18h", 0.1636, 0.8364, 0.2509]], "relaxed_in": "r²SCAN", "starting_structure": "a calculated one from the Open Quantum Materials Database", "slab": {"atoms": 24, "thickness_A": 17.9, "surface_cell": {"a": 5.66, "b": 5.66, "gamma": 120.0}}}, "values": {"mean_surface_energy_J_per_m2": 1.08, "work_function_eV": [3.77, 1.68], "mean_tensile_surface_stress_averaged_over_directions_N_per_m": 1.2, "outer_atoms_move_out_from_slab_middle_A": [{"Al": -0.17}, {"Ca": -0.07}]}, "ground_state": {"method": "r²SCAN", "program": "dft", "energy_above_hull_meV_per_atom": 0, "magnetic_order": "none"}, "notes_on_the_results": {"notes": ["Another cut of this face gives 1.01 J/m²."]}, "run_times": {"this_property": ["The learned potential PET-OMat, first guess at the structure, which DFT may not use (12 atoms): 14 s on 4 vCPUs (AMD EPYC).", "The learned potential PET-OMat, screening and relaxations of candidate slabs, 3 runs (at most 112 atoms): from 42 s (1 face) to 2.5 min (12 faces) on 16 vCPUs, summing to 4.1 min.", "r²SCAN relaxation in a fixed cell, 5 runs (cell with vacuum): from 27 s (36 atoms, 28 k-points, 4 steps) to 82 s (36 atoms, 28 k-points, 10 steps) on 16 vCPUs, summing to 4.4 min.", "r²SCAN single point, 10 runs: from 20 s (24 atoms, 100 k-points, cell with vacuum) to 2.2 min (48 atoms, 60 k-points, cell with vacuum) on 16 vCPUs, summing to 11 min.", "Together these used 5.1 vCPU-hours.", "These runs were for 5 cuts of its faces together."]}}